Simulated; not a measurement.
{"material": "amorphous Si₀.₇Hf₀.₃O₂ on InSb", "family": "amorphous insulators on silicon, germanium and other cubic channels", "design": {"channel": "InSb", "host": "Si", "guest": "Hf", "share": 0.3, "nitrogen": 0}, "what": "one cell of amorphous Si₀.₇Hf₀.₃O₂", "formula": "Hf11O74Si26", "method": "Quenched from the melt with the learned potential PET-MAD, which also gave the vibrations, and relaxed with its cell in r²SCAN (our DFT code). The gap with vibrations is from one snapshot, so its difference from the gap at rest is noisy. A gap is at Γ. It passes over one filled level for every 20 anions, and up to as many empty ones that are spread over fewer than ten atoms. The optical permittivity is from r²SCAN in VASP.", "check_against_measurements": {"summary": "This method failed its check, against internal photoemission from one group on 12 channels and photoemission from seven groups on silicon. Between channels, a change in the insulator's conduction edge over the channel's valence edge was 0.68 eV off (root mean square), where 0.5 was allowed and predicting no change gives 0.70. A change of insulator was 0.69 eV off for electrons, against 0.64, and 0.87 for holes, against 0.92. Without silica, both were about twice as far off as predicting no change. Against internal photoemission, the conduction edges of insulators other than silica lay 0.5 eV too low on silicon, on average, and 0.5 eV too high on germanium. Barriers for holes were 0.7 eV too high on average, and Al₂O₃'s and HfO₂'s on silicon 0.9 to 2.3 eV too high. Nine of the alloy channels weren't compared, SiGe among them. The channel's gap, which the barrier for electrons subtracts, is unchecked, as are the density, the permittivity and the bonds.", "properties": {}}, "caveats": ["By our own rule, a cell is partly crystallised if its cations' strongest Bragg peak is over half a perfect crystal's. Glassy ones have 0.15 to 0.4 of it, and some lie between.", "The hybrid's gaps of these glasses can miss those of real films by about 2 eV either way. Silica's is 9.9 eV against a measured 8.9 (Afanas'ev and Stesmans, 2000)."], "quench_ps": 13.8, "partly_crystallised": false, "density_g_cm3": 3.746, "optical_permittivity_zz": 2.486, "gap_ev": {"r2scan": 5.499, "hse06": 6.59, "dielectric_dependent_pbe0": 8.875, "dielectric_dependent_pbe0_with_vibrations": 8.562}, "cations": {"Hf": {"anions_around": 5.545, "median_bond_angstrom": 2.043}, "Si": {"anions_around": 4.0, "median_bond_angstrom": 1.621}}, "largest_force_left_ev_angstrom": 0.022, "structure_from_learned_potential": {"lattice_angstrom": [[11.904, 0.0, 0.0], [0.0, 11.904, 0.0], [0.0, 0.0, 11.904]], "sites_fractional": [["O", 0.7017, 0.6278, 0.9216], ["O", 0.2287, 0.8433, 0.0086], ["O", 0.9426, 0.8025, 0.0608], ["Si", 0.4022, 0.5424, 0.2824], ["O", 0.7147, 0.1574, 0.1875], ["Si", 0.3296, 0.9285, 0.0382], ["Si", 0.4884, 0.2221, 0.0911], ["O", 0.8259, 0.8654, 0.8648], ["O", 0.631, 0.138, 0.3894], ["O", 0.5247, 0.2134, 0.6113], ["O", 0.7304, 0.389, 0.963], ["O", 0.1735, 0.3132, 0.5038], ["O", 0.0089, 0.963, 0.9205], ["O", 0.6395, 0.5621, 0.6515], ["O", 0.1315, 0.5432, 0.4142], ["Si", 0.9094, 0.6659, 0.6031], ["Hf", 0.8876, 0.0825, 0.6307], ["Si", 0.3552, 0.9608, 0.7889], ["O", 0.8436, 0.5526, 0.5603], ["Si", 0.2631, 0.1597, 0.1534], ["O", 0.0289, 0.622, 0.6457], ["Hf", 0.1771, 0.7353, 0.8969], ["Hf", 0.1, 0.0496, 0.7797], ["Si", 0.3028, 0.5796, 0.7162], ["O", 0.1637, 0.8089, 0.4348], ["O", 0.5431, 0.4564, 0.8601], ["O", 0.222, 0.9318, 0.783], ["O", 0.4208, 0.4297, 0.5253], ["Si", 0.4401, 0.7645, 0.205], ["O", 0.4211, 0.8532, 0.1057], ["O", 0.9262, 0.1066, 0.7905], ["O", 0.1478, 0.3661, 0.9551], ["Hf", 0.4928, 0.5767, 0.5321], ["O", 0.8563, 0.003, 0.464], ["O", 0.3835, 0.0749, 0.7157], ["O", 0.8, 0.8088, 0.2205], ["Si", 0.4614, 0.8588, 0.5937], ["O", 0.1779, 0.5864, 0.9639], ["Hf", 0.2665, 0.4399, 0.4522], ["O", 0.3937, 0.6372, 0.1835], ["O", 0.1331, 0.1073, 0.4528], ["Hf", 0.7124, 0.5279, 0.0505], ["O", 0.7278, 0.1494, 0.6053], ["O", 0.2495, 0.6971, 0.7543], ["O", 0.7376, 0.5286, 0.2198], ["Si", 0.4667, 0.5175, 0.9654], ["Si", 0.289, 0.8601, 0.4038], ["Hf", 0.6861, 0.0122, 0.4823], ["Hf", 0.5862, 0.6444, 0.8008], ["O", 0.6604, 0.9001, 0.3675], ["O", 0.2673, 0.4752, 0.7952], ["O", 0.1498, 0.1614, 0.6686], ["Si", 0.6731, 0.8515, 0.2412], ["O", 0.521, 0.9896, 0.566], ["Si", 0.6422, 0.2228, 0.2834], ["Si", 0.658, 0.472, 0.3129], ["O", 0.5532, 0.5108, 0.0694], ["O", 0.7629, 0.9435, 0.6553], ["O", 0.7073, 0.3637, 0.5881], ["O", 0.1433, 0.2082, 0.1158], ["O", 0.5402, 0.2829, 0.982], ["O", 0.3734, 0.8053, 0.316], ["O", 0.5297, 0.0938, 0.0791], ["O", 0.6517, 0.2757, 0.7818], ["Si", 0.7222, 0.4961, 0.5668], ["Hf", 0.9979, 0.9084, 0.45], ["O", 0.2831, 0.0302, 0.1159], ["O", 0.3122, 0.4426, 0.2896], ["O", 0.4368, 0.5969, 0.6948], ["O", 0.9651, 0.2353, 0.9972], ["O", 0.2762, 0.1812, 0.2885], ["Si", 0.651, 0.2534, 0.647], ["O", 0.0168, 0.9706, 0.6171], ["Hf", 0.1305, 0.6587, 0.5191], ["Si", 0.9088, 0.8808, 0.1717], ["O", 0.387, 0.9723, 0.9204], ["O", 0.2534, 0.5624, 0.5889], ["O", 0.0192, 0.7525, 0.8613], ["O", 0.2665, 0.9804, 0.3507], ["O", 0.5278, 0.7526, 0.5507], ["O", 0.3851, 0.6073, 0.4041], ["O", 0.988, 0.8924, 0.2834], ["Si", 0.1011, 0.2431, 0.9904], ["O", 0.9557, 0.7494, 0.4985], ["O", 0.1455, 0.1499, 0.9022], ["Si", 0.2595, 0.1053, 0.3989], ["O", 0.8911, 0.0029, 0.1142], ["Si", 0.4416, 0.1075, 0.5974], ["O", 0.3517, 0.4539, 0.9937], ["O", 0.7287, 0.0899, 0.978], ["O", 0.5755, 0.7562, 0.2265], ["O", 0.6941, 0.3414, 0.3277], ["O", 0.3555, 0.1286, 0.4946], ["Si", 0.9454, 0.8416, 0.9291], ["Si", 0.6213, 0.3451, 0.8943], ["Si", 0.2315, 0.4675, 0.9288], ["Si", 0.1036, 0.2062, 0.5494], ["O", 0.529, 0.262, 0.2158], ["Hf", 0.8941, 0.0901, 0.9678], ["O", 0.3552, 0.2339, 0.0872], ["O", 0.6578, 0.5259, 0.4457], ["O", 0.343, 0.8696, 0.5277], ["O", 0.9684, 0.2098, 0.5574], ["O", 0.4295, 0.8643, 0.7261], ["O", 0.8318, 0.7338, 0.6876], ["Si", 0.6633, 0.0682, 0.0946], ["O", 0.6393, 0.7958, 0.7688], ["O", 0.4571, 0.6421, 0.913], ["Si", 0.7644, 0.8397, 0.7437], ["O", 0.6574, 0.9432, 0.1435], ["O", 0.528, 0.4916, 0.2872]]}, "structure_after_r2scan": {"lattice_angstrom": [[12.269, -0.406, 0.158], [-0.406, 12.083, -0.078], [0.158, -0.078, 11.61]], "sites_fractional": [["O", 0.6995, 0.6431, 0.9165], ["O", 0.2125, 0.835, 0.0165], ["O", 0.9292, 0.7948, 0.0614], ["Si", 0.4128, 0.5395, 0.2789], ["O", 0.7163, 0.1638, 0.1741], ["Si", 0.3182, 0.9187, 0.0404], ["Si", 0.4985, 0.2091, 0.0866], ["O", 0.8288, 0.8623, 0.8645], ["O", 0.6498, 0.1375, 0.3893], ["O", 0.5413, 0.2106, 0.6053], ["O", 0.7332, 0.4133, 0.952], ["O", 0.175, 0.3155, 0.5018], ["O", 0.0107, 0.9529, 0.9167], ["O", 0.6317, 0.5622, 0.6514], ["O", 0.1274, 0.5567, 0.4228], ["Si", 0.8964, 0.6727, 0.6009], ["Hf", 0.8907, 0.0847, 0.6348], ["Si", 0.3509, 0.9619, 0.7839], ["O", 0.8291, 0.5627, 0.5501], ["Si", 0.2745, 0.1504, 0.1525], ["O", 0.0077, 0.6298, 0.6489], ["Hf", 0.1559, 0.7137, 0.9215], ["Hf", 0.1034, 0.0438, 0.7736], ["Si", 0.3016, 0.5963, 0.7251], ["O", 0.1563, 0.8221, 0.4422], ["O", 0.5415, 0.4544, 0.8574], ["O", 0.2223, 0.9399, 0.762], ["O", 0.3977, 0.4565, 0.535], ["Si", 0.424, 0.7575, 0.199], ["O", 0.4073, 0.8438, 0.0975], ["O", 0.9377, 0.1058, 0.7937], ["O", 0.1599, 0.3524, 0.9542], ["Hf", 0.4969, 0.5899, 0.5346], ["O", 0.8588, 0.0014, 0.4652], ["O", 0.3956, 0.078, 0.7204], ["O", 0.7772, 0.8076, 0.2145], ["Si", 0.4628, 0.8596, 0.5889], ["O", 0.1756, 0.5681, 0.984], ["Hf", 0.252, 0.456, 0.4622], ["O", 0.4007, 0.6251, 0.1718], ["O", 0.1501, 0.1028, 0.4515], ["Hf", 0.7141, 0.5461, 0.0463], ["O", 0.7412, 0.1571, 0.6106], ["O", 0.2482, 0.7015, 0.7857], ["O", 0.7274, 0.5379, 0.2203], ["Si", 0.4707, 0.5142, 0.9675], ["Si", 0.2839, 0.8555, 0.4008], ["Hf", 0.6935, 0.0157, 0.4844], ["Hf", 0.5843, 0.6531, 0.802], ["O", 0.658, 0.9047, 0.3703], ["O", 0.2682, 0.4851, 0.798], ["O", 0.156, 0.1634, 0.6684], ["Si", 0.6594, 0.8579, 0.2394], ["O", 0.5202, 0.9915, 0.559], ["Si", 0.6463, 0.2178, 0.2793], ["Si", 0.6468, 0.4672, 0.3061], ["O", 0.5603, 0.5142, 0.0666], ["O", 0.7632, 0.9501, 0.6606], ["O", 0.709, 0.3689, 0.5843], ["O", 0.1619, 0.201, 0.1212], ["O", 0.5554, 0.292, 0.9931], ["O", 0.331, 0.7841, 0.297], ["O", 0.5428, 0.0903, 0.0524], ["O", 0.6551, 0.2816, 0.7831], ["Si", 0.7112, 0.4993, 0.5621], ["Hf", 0.9938, 0.9107, 0.4501], ["O", 0.2807, 0.0191, 0.123], ["O", 0.3072, 0.4562, 0.3013], ["O", 0.4313, 0.6196, 0.6982], ["O", 0.982, 0.2208, 0.0136], ["O", 0.2934, 0.1769, 0.2886], ["Si", 0.6623, 0.2549, 0.6464], ["O", 0.0124, 0.9731, 0.6197], ["Hf", 0.1205, 0.6714, 0.5297], ["Si", 0.8938, 0.8731, 0.1727], ["O", 0.3713, 0.9667, 0.9201], ["O", 0.2434, 0.5897, 0.5984], ["O", 0.009, 0.7378, 0.8667], ["O", 0.2933, 0.9797, 0.3582], ["O", 0.5386, 0.7629, 0.5553], ["O", 0.4278, 0.623, 0.3897], ["O", 0.9729, 0.8812, 0.2831], ["Si", 0.1138, 0.231, 0.997], ["O", 0.9509, 0.755, 0.4983], ["O", 0.149, 0.1377, 0.9056], ["Si", 0.2765, 0.1032, 0.4019], ["O", 0.8878, 0.9939, 0.1175], ["Si", 0.4521, 0.1076, 0.5971], ["O", 0.3545, 0.4503, 0.996], ["O", 0.7453, 0.0808, 0.9681], ["O", 0.5531, 0.7715, 0.2299], ["O", 0.688, 0.3432, 0.3173], ["O", 0.3659, 0.1336, 0.5004], ["Si", 0.9416, 0.8334, 0.9264], ["Si", 0.6244, 0.3568, 0.8936], ["Si", 0.2374, 0.4621, 0.9352], ["Si", 0.1137, 0.2016, 0.5465], ["O", 0.528, 0.2316, 0.2218], ["Hf", 0.9056, 0.0802, 0.9704], ["O", 0.3697, 0.2148, 0.0764], ["O", 0.644, 0.5201, 0.4424], ["O", 0.3506, 0.8453, 0.5175], ["O", 0.9824, 0.1998, 0.5507], ["O", 0.4236, 0.8688, 0.7223], ["O", 0.8159, 0.7396, 0.6813], ["Si", 0.6685, 0.0687, 0.0818], ["O", 0.635, 0.8066, 0.7759], ["O", 0.4635, 0.6376, 0.9199], ["Si", 0.76, 0.8446, 0.7457], ["O", 0.6531, 0.9506, 0.1434], ["O", 0.5201, 0.4675, 0.2756]]}, "run_times": ["r²SCAN and HSE06 on the channel's crystal in our DFT code (8 atoms): 59 s on 16 vCPUs (AMD EPYC).", "melt, quench and vibrations of the glass with PET-MAD, 6 runs (111 atoms): 2,100 to 2,562 s each on 4 vCPUs (AMD EPYC).", "r²SCAN relaxation of the glass in our DFT code, 6 runs (111 atoms): 136 to 384 s each on 16 vCPUs (AMD EPYC, Intel Xeon).", "levels of the glass in our DFT code, once with HSE06 and twice with dielectric-dependent PBE0, 6 runs (111 atoms): 381 to 595 s each on 16 vCPUs (AMD EPYC, Intel Xeon).", "melt and quench of the insulator on the channel with PET-MAD, 10 runs (292 atoms): 833 to 1,866 s each on 16 vCPUs (AMD EPYC, Intel Xeon).", "r²SCAN relaxation of the stack in our DFT code, 10 runs (292 atoms): 406 to 2,003 s each on 16 vCPUs (AMD EPYC, Intel Xeon)."]}